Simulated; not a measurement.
{"formula": "Y2PtGa8", "space_group": "P4/mmm", "property": "Bader charges", "method": {"name": "r²SCAN, with Bader's analysis of the density", "program": "our DFT code", "known_error": "In our tests on over 100 crystals, our DFT code's and VASP's mean charges of an element differed by 0.01 e in the median, and by about 0.3 e at most, in perchlorates, where our DFT code's match a calculation with all the electrons."}, "notes": ["Sites are numbered by element in the order of the structure's list, and are given only where an element's atoms differ by 0.05 e or more.", "A Bader charge is not an oxidation state: in a salt it's usually smaller, and in an alloy it also counts how the atoms share the space.", "Our own script averages the atoms' charges, and gives any maximum of the density on a bond between two like atoms of a non-metal or metalloid to those atoms.", "Electrons between the atoms, as in an electride, count as an atom's unless the density has a maximum there.", "The values leave out spin–orbit coupling."], "values": {"mean_charges_e": {"Y": 1.51, "Pt": -1.44, "Ga": -0.2}, "charges_of_unlike_sites_e": {"Ga1": -0.51, "Ga2": -0.49, "Ga3": 0.1}, "mean_basin_volumes_Å3": {"Y": 15.1, "Pt": 23.0, "Ga": 19.0}}, "structure": {"cell": {"a": 4.314, "c": 11.045}, "sites": [["Y", "2g", 0, 0, 0.3108], ["Pt", "1a", 0, 0, 0], ["Ga", "2e", 0, 0.5, 0.5], ["Ga", "2h", 0.5, 0.5, 0.3029], ["Ga", "4i", 0, 0.5, 0.126]], "relaxed_in": "r²SCAN", "starting_structure": "a calculated one from the Alexandria database"}, "ground_state": {"method": "r²SCAN", "program": "our DFT code", "energy_above_hull_meV_per_atom": 34, "magnetic_order": "none"}, "run_times": {"this_property": ["Our DFT code, r²SCAN single point with Bader charges (11 atoms, 432 k-points): 33 s on 4 vCPUs (AMD EPYC)."]}}